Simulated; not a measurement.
{"formula": "Au7In3", "space_group": "P-3c1", "property": "electric field gradients and quadrupole couplings", "method": {"name": "r²SCAN", "program": "dft", "known_error": "These runs use's own PAW data, which differ from the ground state's."}, "notes": ["The gradients are for atoms at rest. Vzz is the tensor's principal value of largest size. A coupling is the size of eQVzz/h, for the isotope's tabulated quadrupole moment Q (Stone, IAEA, INDC(NDS)-0833, 2021). A site's number counts its element's sites in the structure's order.", "Spin–orbit coupling is left out, which can move the gradients at and beside Au and In. In our tests it moved some heavy elements' by next to nothing, and Bi's in Bi₂Se₃ by over half."], "caution": "Some of these results are doubtful; see the notes after them.", "structure": {"cell": {"a": 12.476, "c": 8.543}, "sites": [["Au", "2b", 0, 0, 0], ["Au", "4d", "1/3", "2/3", 0.1708], ["Au", "12g", 0.0074, 0.2259, 0.0802], ["Au", "12g", 0.1016, 0.4338, 0.6325], ["Au", "12g", 0.1272, 0.4564, 0.2956], ["In", "6f", 0.8204, 0, 0.25], ["In", "12g", 0.1469, 0.4831, 0.9636]], "relaxed_in": "r²SCAN", "starting_structure": "a measured one from the Crystallography Open Database"}, "values": {"sites": {"Au1": {"Vzz_1e21_V_per_m2": 23.3, "asymmetry": 0.0, "Vzz_axis": "along c", "isotope": "197Au", "quadrupole_coupling_size_MHz": 308, "highest_NQR_line_MHz": 154}, "Au2": {"Vzz_1e21_V_per_m2": 23.4, "asymmetry": 0.0, "Vzz_axis": "along c", "isotope": "197Au", "quadrupole_coupling_size_MHz": 309, "highest_NQR_line_MHz": 155}, "Au3": {"Vzz_1e21_V_per_m2": 13.0, "asymmetry": 0.74, "Vzz_axis": "at 71° to its shortest bond (to Au)", "isotope": "197Au", "quadrupole_coupling_size_MHz": 172, "highest_NQR_line_MHz": 93.6}, "Au4": {"Vzz_1e21_V_per_m2": 12.0, "asymmetry": 0.25, "Vzz_axis": "at 54° to its shortest bond (to In)", "isotope": "197Au", "quadrupole_coupling_size_MHz": 158, "highest_NQR_line_MHz": 80.1}, "Au5": {"Vzz_1e21_V_per_m2": -13.0, "asymmetry": 0.77, "Vzz_axis": "towards a neighbouring Au", "isotope": "197Au", "quadrupole_coupling_size_MHz": 171, "highest_NQR_line_MHz": 93.7}, "In1": {"Vzz_1e21_V_per_m2": -8.14, "asymmetry": 0.25, "isotope": "115In", "quadrupole_coupling_size_MHz": 152, "highest_NQR_line_MHz": 25.2}, "In2": {"Vzz_1e21_V_per_m2": -6.33, "asymmetry": 0.16, "isotope": "115In", "quadrupole_coupling_size_MHz": 118, "highest_NQR_line_MHz": 19.7}}}, "ground_state": {"method": "r²SCAN", "program": "dft", "energy_above_hull_meV_per_atom": 0, "magnetic_order": "none"}, "notes_on_the_results": {"notes": ["By Löwdin's projections in the DFT code, Au1's d orbitals hold 9.72 electrons, and dxy + dx²−y² − (dxz + dyz)/2 − dz² is −0.02, with z along the axis of Vzz; Au2's d orbitals hold 9.71 electrons, and dxy + dx²−y² − (dxz + dyz)/2 − dz² is −0.03, with z along the axis of Vzz; Au3's d orbitals hold 9.71 electrons, and dxy + dx²−y² − (dxz + dyz)/2 − dz² is −0.02, with z along the axis of Vzz. These counts move charge from anions to cations, so they compare only between sites with like neighbours, and to about 0.03 electron. A positive imbalance makes Vzz more positive, but uneven p orbitals, which aren't counted, often outweigh it.", "The gradient at Au1, Au2, Au3, Au4 and Au5 is less sure than the known error says. Those of linear gold(I) were 11 to 38% too small, and those of square-planar gold(III) up to 1.9 mm/s off, most of all where the measured one is near zero.", "At In1 and In2, a coarser mesh of k-points may change the gradient by up to a quarter, or by 0.04 × 10²¹ V/m² where it is small.", "The remaining notes are on the crystal's structure and ground state.", "The crystal's relaxation began in space group P-3 with 60 atoms in the primitive cell, and ended within 0.03 Å of the higher symmetry of space group P-3c1."]}, "run_times": {"this_property": ["r²SCAN single point with electric field gradients (60 atoms, 96 k-points): 2.2 min on 16 vCPUs (Intel Xeon).", "r²SCAN single point with electric field gradients on a coarser k-mesh as a check (60 atoms, 48 k-points): 1.7 min on 16 vCPUs (Intel Xeon).", "r²SCAN single point (60 atoms, 96 k-points): 2.7 min on 16 vCPUs (AMD EPYC).", "Together these used 1.8 vCPU-hours."]}}